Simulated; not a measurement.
{"formula": "SrNi2Al9", "space_group": "P6/mmm", "property": "Raman spectrum", "method": {"name": "harmonic modes at Γ, from force constants by perturbation theory in r²SCAN", "program": "The DFT code, with our own scripts for the modes and their symmetries", "known_error": "In our tests on 8 metals, half of 23 measured Raman lines were met within 2.1%, but three were 13 to 15% off."}, "notes": ["The lines' areas aren't calculated.", "The k-points can move a metal's low modes far: in our tests a denser mesh raised one by half in one metal, and made a large imaginary one real in another."], "caution": "Some of these results are doubtful; see the notes after them.", "values": {"lines_allowed_by_symmetry": 5, "strongest_line_cm-1": null, "strongest_line_percent_of_area": null, "strongest_line_efficiency_1e-9_per_cm_per_sr": null, "total_efficiency_1e-9_per_cm_per_sr": null, "lines": [{"frequency_cm-1": 200, "symmetry": "E2g", "kinetic_energy_and_motion": "Al 80%, Ni 20%"}, {"frequency_cm-1": 247, "symmetry": "E1g", "kinetic_energy_and_motion": "Al 100%"}, {"frequency_cm-1": 252, "symmetry": "E2g", "kinetic_energy_and_motion": "Ni 66%, Al 34%"}, {"frequency_cm-1": 274, "symmetry": "E2g", "kinetic_energy_and_motion": "Al 86%"}, {"frequency_cm-1": 306, "symmetry": "A1g", "kinetic_energy_and_motion": "Al 100%"}], "optical_modes_by_where_symmetry_allows_them": {"Raman": "A1g + E1g + 3E2g", "infrared": "3A2u + 5E1u", "neither Raman nor infrared": "A2g + 2B1g + 2B1u + 2B2u + 2E2u"}}, "structure": {"cell": {"a": 7.873, "c": 3.911}, "sites": [["Sr", "1a", 0, 0, 0], ["Ni", "2c", "1/3", "2/3", 0], ["Al", "3f", 0.5, 0, 0], ["Al", "6m", 0.2128, 0.4256, 0.5]], "relaxed_in": "r²SCAN", "starting_structure": "a calculated one from the Materials Project"}, "ground_state": {"method": "r²SCAN", "program": "dft", "energy_above_hull_meV_per_atom": 0, "magnetic_order": "none"}, "notes_on_the_results": {"notes": ["In r²SCAN the crystal has no gap, so any laser would be in resonance.", "A separate calculation of its harmonic spectrum, by frozen waves, found no imaginary mode at its own wavevectors."]}, "run_times": {"this_property": ["r²SCAN DFPT Γ-point phonons with their ground state (12 atoms, 637 k-points): 8.6 min on 16 vCPUs (AMD EPYC)."]}}